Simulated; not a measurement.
{"formula": "NbV2Sn", "space_group": "P4/mmm", "property": "magnetic ordering temperature, exchange couplings and magnons", "method": {"name": "r²SCAN linear response, with a classical Monte Carlo", "program": "The DFT code and UppASD 6.0.2"}, "notes": ["The spins are turned slightly, with all the electrons free to relax, and the energy is mapped on E = −Σ J e·e over pairs of unit vectors, so a positive J favours parallel spins.", "The model leaves out anisotropy, which can hold a collinear order against a small gain.", "The Curie–Weiss temperature is much rougher than an ordering temperature, and can have the wrong sign where couplings compete.", "A coupling's neighbours are the number of such pairs that an atom of its first site has, on average.", "The values leave out spin–orbit coupling.", "The remaining notes are on the crystal's structure and ground state.", "r²SCAN can give a metal moments that are too large, or that the real one lacks, and can choose the wrong order."], "caution": "Some of these results are doubtful; see the notes after them.", "values": {"neel_temperature_K": null, "mean_field_temperature_K": null, "curie_weiss_temperature_K": 606, "model_keeps_the_order": false, "magnon_bandwidth_meV": null, "mean_spins_with_what_they_induce_μB": {"V": 1.26}, "chief_couplings": [{"pair": "V–V", "distance_Å": 3.08, "neighbours": 4, "spins": "opposed", "J_meV": -27.2}, {"pair": "V–V", "distance_Å": 3.48, "neighbours": 2, "spins": "opposed", "J_meV": -9.9}, {"pair": "V–V", "distance_Å": 4.36, "neighbours": 2, "spins": "parallel", "J_meV": -13.9}, {"pair": "V–V", "distance_Å": 4.36, "neighbours": 2, "spins": "parallel", "J_meV": 6.2}, {"pair": "V–V", "distance_Å": 4.65, "neighbours": 8, "spins": "parallel", "J_meV": 13.9}, {"pair": "V–V", "distance_Å": 5.58, "neighbours": 4, "spins": "opposed", "J_meV": 42.7}, {"pair": "V–V", "distance_Å": 5.58, "neighbours": 4, "spins": "opposed", "J_meV": 1.9}, {"pair": "V–V", "distance_Å": 7.73, "neighbours": 16, "spins": "parallel", "J_meV": 2.4}, {"pair": "V–V", "distance_Å": 10.44, "neighbours": 2, "spins": "opposed", "J_meV": -5.3}]}, "structure": {"cell": {"a": 4.363, "c": 3.479}, "sites": [["Nb", "1a", 0, 0, 0], ["V", "2e", 0, 0.5, 0.5], ["Sn", "1c", 0.5, 0.5, 0]], "relaxed_in": "r²SCAN", "starting_structure": "a calculated one from the Alexandria database"}, "ground_state": {"method": "r²SCAN", "program": "dft", "energy_above_hull_meV_per_atom": 35, "magnetic_order": "antiferromagnetic"}, "notes_on_the_results": {"notes": ["The state that began with all its spins parallel has moments of quite other sizes, and lies 58 meV per spin above this order in r²SCAN, which is far more than in the model. So its spins don't follow the model, and none of these values can be relied on.", "In this calculation it is a metal.", "All of one atom's couplings add up to: V +120 meV. In such a sum each counts as positive where it favours this order. The model fades them out between 12 and 24 Å, and each sum is of the faded ones, though the chief couplings are given whole. Couplings that aren't listed change these sums markedly. In the model, parallel spins lie 18 meV per spin below this order, with the structure held.", "Cooled in UppASD, the model ends in another collinear order, 97 meV per spin below this order. That gain is 61.7% of the cooled state's energy. In that state the V–V pairs at 4.65 Å that are parallel in this order have a mean cosine of 0.00, and the V–V pairs at 5.58 Å that are opposed in this order have a mean cosine of +1.00.", "In a classical Monte Carlo (UppASD) the cooled state orders at 994 K, against 1210 K in mean field. Since that state isn't the collinear order that was calculated, neither of its temperatures is given as a value. Couplings from small turns may not hold so far from the calculated order, so they suggest only that turning some spins would lower it.", "The response is on a k-mesh of 896 points, with a smearing of 0.1 eV.", "A metal's distant couplings converge slowly. In our test on 142 metals of up to 16 atoms, by the force theorem, a k-mesh 1.5 times as fine, with the couplings faded out by 36 Å, changed the mean-field temperature by a median 1%. It changed those stiffnesses and magnon speeds that we would give as values by a median 3%, and one in ten by over 14%, and it reversed the order's stability against small turns in 9 of the metals."]}, "run_times": {"this_property": ["r²SCAN single point (8 atoms, 108 k-points, spin-polarised, light settings): 13 s on 4 vCPUs (Intel Xeon).", "r²SCAN single point with exchange couplings (8 atoms, 896 k-points, spin-polarised): 28 min on 8 vCPUs (Intel Xeon).", "UppASD, classical Heisenberg Monte Carlo temperature scan with the model's ground state (4 spins and 3,464 couplings per cell, supercells of some thousands of spins): 8.8 min on 4 vCPUs (AMD EPYC).", "Together these used 4.4 vCPU-hours."]}}